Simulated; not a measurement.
{"formula": "C6H16Cl2N12O", "space_group": "Cmc2_1", "property": "refractive index and optical absorption", "method": {"name": "r²SCAN+rVV10 by independent particles, moved to HSE06's gap, without excitons, local fields, phonons or spin–orbit coupling", "program": "dft", "known_error": "In our tests on three crystals of molecules or rare-gas atoms the refractive index was 6 to 9% too high, partly because their relaxed cells are denser than the measured ones."}, "notes": ["Local fields, which are strong in a molecule or a molecular ion, would lower the index most along its bonds, and can halve the birefringence, though they hardly changed a carbonate's.", "The onsets rest on HSE06's gap, which is too narrow in such crystals, and leave out excitons, which lower a real edge and so take back much of that error, or reverse it. In our two tests, that gap lay 0.3 and 0.4 eV above the measured edge of absorption.", "Coordinates of k are in the reciprocal axes of the conventional cell.", "The remaining notes are on the crystal's structure and ground state.", "In a crystal of molecules, the gap in r²SCAN+rVV10 was typically 35 to 45% narrower than by G₀W₀ in our tests."], "values": {"refractive_index_at_long_wavelengths": 1.73, "electronic_permittivity": 3.01, "refractive_index_at_589_nm": 1.77, "refractive_index_at_589_nm_by_polarisation": {"along a": 1.86, "along b": 1.84, "along c": 1.58}, "birefringence_at_long_wavelengths": 0.251, "birefringence_at_589_nm": 0.275, "abbe_number": 32, "onset_of_direct_absorption_at_1_per_μm_eV": 5.75, "onset_above_band_gap_eV": 0.11, "onset_of_direct_absorption_at_10_per_μm_eV": 5.85, "direct_absorption_at_589_nm_per_μm": 0, "efficiency_of_an_ideal_solar_cell_0.5_μm_thick_by_direct_absorption_percent": 0.0}, "structure": {"cell": {"a": 16.577, "b": 12.138, "c": 6.799}, "sites": [["C", "8b", 0.1949, 0.0859, 0], ["C", "8b", 0.1967, 0.1086, 0.4987], ["C", "8b", 0.1943, 0.4907, 0.1006], ["H", "4a", 0, 0.2635, 0.7194], ["H", "4a", 0, 0.3251, 0.917], ["H", "8b", 0.0895, 0.4204, 0.1938], ["H", "8b", 0.0897, 0.4358, 0.6937], ["H", "8b", 0.0959, 0.171, 0.9198], ["H", "8b", 0.1018, 0.2032, 0.4047], ["H", "8b", 0.0992, 0.0104, 0.4096], ["H", "8b", 0.1762, 0.2515, 1.0145], ["H", "8b", 0.1833, 0.2749, 0.5078], ["O", "4a", 0, 0.3375, 0.7748], ["N", "8b", 0.1192, 0.4923, 0.1673], ["N", "8b", 0.1533, 0.177, 0.9706], ["N", "8b", 0.1583, 0.0119, 0.4555], ["N", "8b", 0.1578, 0.2014, 0.4663], ["N", "8b", 0.2287, 0.3912, 0.0704], ["N", "8b", 0.2306, 0.411, 0.5704], ["Cl", "4a", 0, 0.0744, 0.7354], ["Cl", "4a", 0, 0.2823, 0.2335]], "relaxed_in": "r²SCAN+rVV10", "starting_structure": "a measured one from the Crystallography Open Database"}, "ground_state": {"method": "r²SCAN+rVV10", "program": "dft", "energy_above_hull_meV_per_atom": 20, "magnetic_order": "none"}, "notes_on_the_results": {"notes": ["Every transition is moved up by 0.94 eV, which makes the least direct gap 5.64 eV, as in HSE06. That is also its band gap. The calculated cell is nearly 2 copies of a smaller one, whose bands it folds together, so the least direct gap here may be an indirect gap of that smaller cell.", "The transition across r²SCAN+rVV10's least direct gap, at the zone-boundary point k = (1, 0, 0) in this cell's folded zone, is weak: its Kane energy 2|p|²/m is 0.03 eV, as a mean over polarisations (0.00 along a, 0.08 along b and 0.00 along c). Several states lie at each end, and the Kane energy is summed over those at one end. The first transition at that point whose mean Kane energy is 1 eV or more lies 0.26 eV higher.", "Some polarisation reaches 1 per μm at 5.69 eV, and at 5.84 eV all of them do, a spread of 0.15 eV. By axis, it is first reached at 5.83 eV along a, 5.69 eV along b and 5.84 eV along c.", "Up to 13 eV, the mean ε₂, smoothed by 0.1 eV, has peaks of 8.0 at 6.1 eV, 2.8 at 7.0 eV and 2.3 at 10.3 eV.", "The remaining notes are on the crystal's structure and ground state.", "Its volume ends 5% smaller than in the measured structure from which it began. The calculation leaves out thermal and zero-point expansion."]}, "run_times": {"this_property": ["HSE06 single point with band energies (74 atoms, 8 k-points, bands at 2 k-points): 55 s on 16 vCPUs (Intel Xeon).", "r²SCAN+rVV10 single point with independent-particle optics (74 atoms, 32 k-points, 16-point k-mesh for the optics, 291 bands, k·p interpolation between the k-points): 61 s on 16 vCPUs (AMD EPYC).", "r²SCAN+rVV10 single point with independent-particle optics (74 atoms, 32 k-points, 1 k-point for the optics, 117 empty bands): 49 s on 16 vCPUs (Intel Xeon).", "Together these used 44 vCPU-minutes."]}}